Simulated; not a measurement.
{"reaction": "Mg(NiPr2)2 → Mg(NiPr2) + NiPr2", "what": "Loss of NiPr2 from bis(diisopropylamido)magnesium as a radical, in the gas", "ligands": {"NiPr2": "diisopropylamido"}, "about": "Each species is calculated as one uncharged molecule in vacuum, in its lowest form found, whatever its form in a real solid, liquid or vapour. Molecules are chosen to fill series, and some have never been made.", "series": ["Loss of NiPr2 from M(NiPr2)2 as a radical, in the gas", "Loss of X from MgX2 as a radical, in the gas", "Loss of NiPr2 from Mg(NiPr2)Z as a radical, in the gas"], "method": {"program": "The DFT code, in Gaussian basis sets, with all electrons and scalar relativity (X2C).", "structures": "Shapes, conformers and spins were searched with the learned potential OrbMol-v2. The lowest few of each spin were then relaxed in PBE0-D3(BJ), which also gave the harmonic vibrations. That used x2c-TZVPPall on C and H, and the energies' basis on other atoms.", "energies": "Single points on those structures, each with a search for lower electronic states, in x2c-TZVPPall (quadruple zeta from K on) with added diffuse functions, and with no counterpoise correction. Open shells are unrestricted, and so is a singlet where that lowers it. Each species has the spin that is lowest in ωB97M-V, which is the main method. ωB97M(2) is a double hybrid.", "CCSD(T)": "On restricted Hartree–Fock orbitals, in x2c-TZVPPall, plus MP2's change on going to x2c-QZVPPall with added diffuse functions. Hf to Hg instead have cc-pwCVTZ-PP and cc-pwCVQZ-PP, with core potentials. The valence is correlated, with any shells just under it, and the rest is frozen. It isn't extrapolated to a complete basis.", "thermal_terms": "An ideal gas at 1 bar, of rigid rotors with PBE0-D3(BJ)'s unscaled harmonic vibrations. The entropy of modes under about 100 cm⁻¹ is damped by Grimme's formula. Only one conformer counts, so entropies and free energies of floppy molecules are rough. All the methods share these terms, and the spin–orbit shift.", "charges_and_bond_orders": "Intrinsic charges and spin populations come from the DFT code's own form of intrinsic atomic orbitals, and bond orders are Wiberg–Mayer indices in similar orbitals.", "spin_orbit_coupling": "Only degenerate radicals' first-order lowering is counted, from their PBE0 orbitals, or for a free atom from the DFT code's built-in PBE atom."}, "check_against_measurements": "This reaction counts as unchecked, as the check had too few cases like it. On 36 measured main-group bond enthalpies (nearly all to H, halogens or alkyls, and none of them to Ga or In), ωB97M-V is off by a mean of 10 kJ/mol (3.1%), and passes the marks that were set beforehand.", "check_of_the_search": "Of 139 random reactions that were searched again, with 2.5 times the effort and other random starts, 0 of 263 species and 2 of 32 saddles came out over 4 kJ/mol lower. The largest fall in a barrier was 41 kJ/mol (13%). The reaction enthalpies moved by a mean of 0.1 kJ/mol (0.04%). That leaves out 1 whose repeat hadn't ended.", "products_less_reactants": {"enthalpy_at_298_K_kJ_per_mol": {"ωB97M-V": 314.9, "PBE0-D3(BJ)": 289.0, "r²SCAN-D4": 278.3, "ωB97M(2)": 301.2, "CCSD(T)": 312.2}, "agreement": "The 5 values agree on its sign. They span 37 kJ/mol, or 12% of ωB97M-V's.", "its_parts_kJ_per_mol": {"ωB97M-V electronic energy": 321.0, "spin–orbit shift": 0.0, "PBE0-D3(BJ) zero-point energy": -4.9, "heating to 298 K": -1.1}, "PBE0-D3(BJ)_entropy_at_298_K_J_per_mol_K": 195, "ωB97M-V_Gibbs_energy_at_1_bar_kJ_per_mol": {"298 K": 257, "500 K": 214, "700 K": 171}, "D3(BJ)_dispersion's_part_of_PBE0's_value_kJ_per_mol": 19.9}, "the_broken_bond_in_PBE0-D3(BJ)": {"ligand": "NiPr2", "distances_Å": {"Mg–N": 1.913}, "bond_order": 0.39, "relaxed_force_constant_N_per_m": 247, "ligand's_intrinsic_charge_e": -0.79, "ligand's_Bader_charge_e": -0.84, "electronic_energy_to_part_the_unrelaxed_fragments_kJ_per_mol": 307, "their_relaxation_afterwards_kJ_per_mol": {"the rest": -1, "the ligand": -12}}, "ceilings_on_the_rate": {"method": "A rough ceiling, as no path was searched: the equilibrium constant, times the rate at which the two products would rejoin if every collision of hard spheres 5 Å across did so, and at most kT/h. A barrier to rejoining, a change of spin or the need to line up makes the real rate lower, perhaps by powers of ten. It's the forward rate alone, in the high-pressure limit, so a small molecule at a reactor's pressure can be far slower, and a surface far faster. The rates aren't checked against measurements, and an error of 10 kJ/mol changes one 8-fold at 300 °C. The methods share their entropies, whose error can be tenfold too, and isn't in the spread.", "200 °C": {"log10_of_the_rate_per_s": {"ωB97M-V": -14.5, "PBE0-D3(BJ)": -11.7, "r²SCAN-D4": -10.5, "ωB97M(2)": -13.0, "CCSD(T)": -14.2}, "spread_across_methods_in_powers_of_ten": 4.0, "in_ωB97M-V": {"set_by": "the products' parting", "ΔH_kJ_per_mol": 313, "log10_of_the_prefactor_of_exp(−ΔH/RT)_per_s": 20.0}}, "300 °C": {"log10_of_the_rate_per_s": {"ωB97M-V": -8.4, "PBE0-D3(BJ)": -6.0, "r²SCAN-D4": -5.1, "ωB97M(2)": -7.1, "CCSD(T)": -8.2}, "spread_across_methods_in_powers_of_ten": 3.3, "in_ωB97M-V": {"set_by": "the products' parting", "ΔH_kJ_per_mol": 312, "log10_of_the_prefactor_of_exp(−ΔH/RT)_per_s": 20.0}}, "400 °C": {"log10_of_the_rate_per_s": {"ωB97M-V": -4.1, "PBE0-D3(BJ)": -2.1, "r²SCAN-D4": -1.2, "ωB97M(2)": -3.0, "CCSD(T)": -3.9}, "spread_across_methods_in_powers_of_ten": 2.8, "in_ωB97M-V": {"set_by": "the products' parting", "ΔH_kJ_per_mol": 310, "log10_of_the_prefactor_of_exp(−ΔH/RT)_per_s": 20.0}}}, "species": [{"species": "Mg(NiPr2)2", "name": "bis(diisopropylamido)magnesium", "formula": "C12H28MgN2", "spin": "singlet", "starts_relaxed": {"by the learned potential": 48, "by DFT, until clearly higher": 2}, "in_PBE0-D3(BJ)": {"bonds_to_the_centre": [{"ligand": "NiPr2", "count": 2, "distances_Å": {"Mg–N": 1.913}, "bond_order": 0.39, "relaxed_force_constant_N_per_m": 247, "ligand's_intrinsic_charge_e": -0.79}], "angles_degrees": {"N–Mg–N": [180]}, "centre's_charge_e": {"intrinsic": 1.57, "Bader": 1.68}, "dipole_moment_D": 0.0, "highest_filled_level_eV": -5.32, "orbital_gap_eV": 4.96, "zero_point_energy_kJ_per_mol": 1014.2, "entropy_at_298_K_J_per_mol_K": 616, "strongest_harmonic_infrared_bands_[cm⁻¹,km/mol]": [[1228, 318], [2935, 214], [2997, 187], [3065, 116], [3121, 294]], "atoms_Å": "Mg 0.000 0.000 0.000; C -2.976 1.448 -2.242; C -1.766 1.871 -1.412; C -0.506 1.791 -2.259; N -1.569 1.070 -0.229; C -2.605 1.109 0.772; C -2.799 2.489 1.396; C -2.262 0.098 1.854; H -2.863 0.409 -2.564; H -3.900 1.522 -1.667; H -3.088 2.078 -3.128; H -1.904 2.935 -1.151; H 0.365 2.154 -1.702; H -0.321 0.753 -2.571; H -0.581 2.385 -3.171; H -3.576 0.803 0.348; H -3.073 3.232 0.646; H -3.590 2.474 2.150; H -1.871 2.819 1.871; H -3.013 0.066 2.645; H -1.308 0.359 2.333; H -2.184 -0.912 1.436; C 1.835 -3.400 1.051; C 1.587 -2.466 -0.131; C 0.258 -2.806 -0.787; N 1.569 -1.071 0.230; C 2.784 -0.515 0.773; C 3.960 -0.553 -0.200; C 2.509 0.919 1.192; H 1.834 -4.446 0.735; H 1.056 -3.263 1.806; H 2.798 -3.200 1.523; H 2.371 -2.671 -0.880; H 0.208 -3.848 -1.105; H -0.568 -2.651 -0.079; H 0.087 -2.185 -1.673; H 3.095 -1.057 1.682; H 4.203 -1.576 -0.495; H 4.857 -0.118 0.247; H 3.714 0.008 -1.107; H 2.221 1.524 0.320; H 1.704 0.964 1.935; H 3.385 1.398 1.632"}}, {"species": "Mg(NiPr2)", "name": "(diisopropylamido)magnesium", "formula": "C6H14MgN", "spin": "doublet", "⟨S²⟩_in_ωB97M-V": 0.751, "starts_relaxed": {"by the learned potential": 32, "by DFT, until clearly higher": 1}, "in_PBE0-D3(BJ)": {"bonds_to_the_centre": [{"ligand": "NiPr2", "count": 1, "distances_Å": {"Mg–N": 1.937}, "bond_order": 0.38, "relaxed_force_constant_N_per_m": 204, "ligand's_intrinsic_charge_e": -0.87}], "centre's_charge_e": {"intrinsic": 0.86, "Bader": 0.85}, "centre's_intrinsic_spin_population": 0.85, "dipole_moment_D": 0.38, "highest_filled_level_eV": -4.87, "orbital_gap_eV": 2.84, "zero_point_energy_kJ_per_mol": 506.7, "entropy_at_298_K_J_per_mol_K": 421, "strongest_harmonic_infrared_bands_[cm⁻¹,km/mol]": [[1220, 120], [2939, 91], [2999, 76], [3036, 57], [3120, 167]], "atoms_Å": "Mg 0.000 0.000 0.000; C -1.011 2.243 -1.679; C -0.815 2.836 -0.294; C -2.138 3.411 0.208; N -0.255 1.831 0.579; C 0.103 2.270 1.907; C 1.200 3.334 1.922; C 0.546 1.071 2.728; H -1.726 1.410 -1.642; H -1.411 2.974 -2.383; H -0.062 1.877 -2.087; H -0.116 3.682 -0.411; H -2.026 3.890 1.182; H -2.878 2.612 0.309; H -2.527 4.162 -0.485; H -0.771 2.698 2.425; H 0.898 4.232 1.382; H 1.444 3.632 2.945; H 2.105 2.944 1.447; H 0.806 1.349 3.750; H 1.441 0.612 2.284; H -0.247 0.317 2.782"}}, {"species": "NiPr2", "name": "diisopropylaminyl radical", "formula": "C6H14N", "smiles": "CC(C)[N]C(C)C", "spin": "doublet", "⟨S²⟩_in_ωB97M-V": 0.754}], "run_times": ["search over shapes, conformers and spins, with the learned potential OrbMol-v2, 3 runs (21 to 43 atoms): 61 to 489 s each on 4 vCPUs (AMD EPYC).", "PBE0-D3(BJ) relaxations and vibrations, in the DFT code (43 atoms): 520 s on 16 vCPUs (AMD EPYC).", "single points in four functionals, with PBE0's charges and bond orders, in the DFT code (43 atoms): 493 s on 16 vCPUs (AMD EPYC).", "PBE0-D3(BJ) relaxations and vibrations, in the DFT code, 2 runs (21 to 22 atoms): 71 to 339 s each on 8 vCPUs (AMD EPYC, Intel Xeon).", "single points in four functionals, with PBE0's charges and bond orders, in the DFT code, 2 runs (21 to 22 atoms): 65 to 169 s each on 8 vCPUs (AMD EPYC).", "CCSD(T) in a triple-zeta basis, and MP2 in a quadruple-zeta one, in the DFT code, 2 runs (22 to 43 atoms): 49 to 108 s each on one H200.", "CCSD(T) in a triple-zeta basis, and MP2 in a quadruple-zeta one, in the DFT code, in which at least one calculation stopped for want of memory (21 atoms): 104 s on 16 vCPUs (AMD EPYC).", "CCSD(T) in a triple-zeta basis, and MP2 in a quadruple-zeta one, in the DFT code (21 atoms): 586 s on 32 vCPUs (AMD EPYC).", "PBE0-D3(BJ) single points of the two unrelaxed fragments, in the DFT code (22 atoms): 14 s on 16 vCPUs (AMD EPYC)."]}